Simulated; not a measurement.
{"formula": "Sr2IrZn3Ge4", "space_group": "P-4m2", "property": "orbital make-up of the electronic states", "method": {"name": "r²SCAN, with Löwdin's projections of the states", "program": "our DFT code", "known_error": "In our tests on 61 crystals, our DFT code and VASP agreed within 0.05 eV on a centre and 1 point on a share nine times in ten, but another choice of orbitals often changes a share by 10 to 60% of itself, and typically moves a centre by 0.1 eV, or by 0.3 for an early metal's d and 0.7 for a metal's p."}, "notes": ["Our DFT code projects the states on free atoms' orbitals, made orthogonal by Löwdin's method, and our own script averages over energy, so counts and shares are approximate.", "A shell's centre is the mean energy of the middle 80% of its filled states, over all its element's atoms, and its marks are the means around their 10% and 90% points. Its count includes its share of the bonds, so a formally empty shell has one too.", "In our tests against measurement (in arXiv:1505.05245 and arXiv:2007.11150), r²SCAN put the d states of Zn and Cd 1.6 to 3.2 eV too high.", "Energies are from the Fermi level, and states are counted down to −12 eV, or −17 for Zn 3d, Ge 4s and Ge 4p. A shell may have gaps between its marks, so its centre is a mean and needn't be a level. Weight in a distant band can pull a mark far out, and the centre too.", "Densities of states are of both spins, and are converged to about 5%, except beside narrow peaks and in dips. Those at the Fermi level are averaged over about 0.1 eV, so beside a steep edge they take in its tail.", "The rest of the states lies in shells that aren't named, such as most elements' outer s, or in no orbital, as between the atoms. Most metals' empty p shells aren't projected on, so their neighbours' counts and shares take in part of that weight.", "The empty d shell of Sr is projected on for the shares, and not for the counts.", "The d shell of Sr is wide enough to take in part of the neighbours' states, so its weight at the Fermi level can be too high.", "These states are calculated without spin–orbit coupling, which would split Ir 5d."], "values": {"filled_shells": {"Ir 5d": {"electrons_per_atom": 8.3, "centre_eV": -2.53, "lower_mark_eV": -4.5, "upper_mark_eV": -0.6}, "Zn 3d": {"electrons_per_atom": 9.9, "centre_eV": -7.8, "lower_mark_eV": -8.1, "upper_mark_eV": -7.4}, "Ge 4s": {"electrons_per_atom": 1.7, "centre_eV": -8.75, "lower_mark_eV": -10.9, "upper_mark_eV": -3.4}, "Ge 4p": {"electrons_per_atom": 3.5, "centre_eV": -3.17, "lower_mark_eV": -6.8, "upper_mark_eV": -0.7}}, "states_at_the_fermi_level_per_eV_per_atom": 0.43, "mean_states_per_eV_per_atom_in_ranges_from_the_fermi_level": {"−1.5 to 0 eV": 0.42, "−0.3 to 0 eV": 0.48, "0 to 0.3 eV": 0.36, "0 to 1.5 eV": 0.28}, "shares_at_the_fermi_level_percent": {"Ge 4p": 39, "Ir 5d": 25, "Sr 4d": 18, "Ge 4s": 6, "Zn 3d": 1, "the rest": 12}, "states_at_the_fermi_level_per_eV_per_atom_of_its_element": {"Sr 4d": 0.38, "Ir 5d": 1.06, "Zn 3d": 0.017, "Ge 4s": 0.066, "Ge 4p": 0.42}}, "structure": {"cell": {"a": 4.352, "c": 10.449}, "sites": [["Sr", "2g", 0, 0.5, 0.2485], ["Ir", "1a", 0, 0, 0], ["Zn", "1b", 0.5, 0.5, 0], ["Zn", "2g", 0, 0.5, 0.633], ["Ge", "1c", 0.5, 0.5, 0.5], ["Ge", "1d", 0, 0, 0.5], ["Ge", "2g", 0, 0.5, 0.876]], "relaxed_in": "r²SCAN", "starting_structure": "a calculated one from the Alexandria database"}, "ground_state": {"method": "r²SCAN", "program": "our DFT code", "energy_above_hull_meV_per_atom": 94, "magnetic_order": "none"}, "notes_on_the_results": {"notes": ["Within 1.5 eV of the Fermi level the density of states, per eV and atom and averaged over about 0.1 eV, is highest (0.50) at −0.25 eV. Within 1.5 eV of the Fermi level it is lowest (0.20) at +1.45 eV."]}, "run_times": {"this_property": ["Our DFT code, r²SCAN single point with density of states, 2 runs (10 atoms, 256 k-points, 1,575-point k-mesh for the density of states): 29 to 34 s each on 16 vCPUs (AMD EPYC).", "Of these, the runs added for the analysis of the shells (methods run: r²SCAN) used 7.7 vCPU-minutes.", "Of these, the runs added for the analysis of the Fermi level (methods run: r²SCAN) used 9.1 vCPU-minutes.", "A calculation may also rest on runs that weren't added for it."]}}